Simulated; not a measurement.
{"material": "amorphous SiO₂/largely crystalline HfO₂ with an oxide layer of 50% Ba and 50% Te", "family": "dipole layers between amorphous silica and largely crystalline hafnia", "design": {"dopant": "Te", "codopant": "Ba", "share": 50}, "added_cations_1e14_per_cm2": {"Ba": 3.63, "Te": 3.63}, "method": "Learned potentials made this structure. NEP89 quenched the two films, and PET-MAD relaxed them, and then, with every mass set to 25 u, melted the middle of the stack at 5000 K, held it at 3200 K for 4.5 ps, cooled it to 1400 K in 9 ps and then to 100 K, and relaxed it. r²SCAN at 500 eV (PAW, Γ point, dipole correction) then relaxed it for up to 12 steps, towards 0.12 eV/Å. Atoms tagged 0 stayed where the potentials put them, and those tagged 2 moved as one body. The undoped stacks' and crystalline oxides' values were calculated beforehand in the DFT code, with the same PAW files. A threshold shift is the vacuum step of a blank, which is the same stack with a layer of HfO₂, less this stack's.", "check_against_measurements": "This method missed its check: for six elements, differences between mean shifts were 0.32 V off, where 0.25 was allowed and predicting no change gives 0.44. That supports a large change's direction, and not its size. The other quantities are unchecked. No measured shift was compared for Ba. No measured shift was compared for Te.", "limits": "There is no silicon channel, gate metal or fixed charge, and the layer was put at the interface by hand. The potentials have no explicit long-range electrostatics. PET-MAD's energies favour large dipoles more than r²SCAN's do, so it probably exaggerates differences between layers. The slab's free faces can set its gap. The melt's height is fixed by an assumed volume for each oxide, which the added thickness mostly repeats.", "note": "This is one small glass. Its step scatters from glass to glass by 0.6 to 1.2 V, depending on the layer, so only the mean of many is a prediction. A state's shares are as the DFT code divides it among the atoms, and another division would give other shares.", "zero_of_the_shifts": "The blank only adds HfO₂ to HfO₂, which should shift nothing, yet its vacuum step lies 0.26 ± 0.05 V from that of the stack with no layer, for an unknown cause. So the zero of these shifts is unsure by about that much, and those from the blank were mostly more negative than the measured ones.", "threshold_shift_of_all_cells_V": {"mean": -1.042, "standard_error": 0.08, "cells": 127, "mean_from_the_stack_with_no_layer": -0.766}, "r2SCAN": {"vacuum_step_hafnia_less_silica_eV": -0.094, "slab_gap_eV": 3.72, "highest_filled_state_shares": {"Si": 0.0, "O": 0.95, "Hf": 0.05, "Ba": 0.0, "Te": 0.0}, "lowest_empty_state_shares": {"Si": 0.03, "O": 0.46, "Hf": 0.05, "Ba": 0.03, "Te": 0.43}, "threshold_shift_V": -1.69, "largest_force_left_eV_per_angstrom": 0.117, "dopants": {"Ba": {"effective_coordination_number": 4.93, "oxygen_bond_angstrom": 2.652, "share_of_its_oxygens_on_Si": 0.52, "share_of_its_oxygens_on_Hf": 0.33}, "Te": {"effective_coordination_number": 3.04, "oxygen_bond_angstrom": 1.897, "share_of_its_oxygens_on_Si": 0.31, "share_of_its_oxygens_on_Hf": 0.46}}, "Si_O_Si_bridges": 44, "oxygens_on_one_Si": 8, "O_O_bonds": 0}, "structure_from_the_learned_potentials": {"cell_angstrom": [10.5, 10.5, 30.0], "elements": "Si Si Si O O Si O Si O O O O O Si O Si O Si O O O Si O O Si O O O O O Si Si Si O Si Si O Si O O O O Si O Si O O O O O Si Si O O O Si Si O O O Si O O Si O O O O O O O O O O Hf O Hf Hf Hf O O Hf O O O O O O Hf Hf O Hf Hf O O Hf Hf O O Hf Hf Hf O O O Hf O Hf O Hf Hf O O O O O Hf O O Hf O O O O O O O O O O Hf O O O O O Hf O O Hf O O O Hf Ba O O Ba O O Ba O Te O Te O O Te Ba O O O Te O", "tags": "01111111100001010101110111110010001100111110011111000000000100001001011121112222112112211221212212122121211122121112112211112121121122212122222111111111111111111111", "positions_angstrom": [[6.223, 4.49, 6.581], [5.211, 4.343, 9.208], [8.54, 2.69, 10.989], [5.368, 4.782, 12.53], [1.147, 4.832, 9.377], [2.609, 5.522, 9.626], [3.723, 4.812, 8.675], [10.361, 7.707, 12.551], [10.037, 6.103, 12.706], [4.187, 0.811, 5.93], [7.568, 8.087, 6.032], [6.368, 3.982, 8.109], [7.666, 4.291, 5.833], [4.971, 8.221, 12.354], [9.73, 7.758, 7.513], [5.914, 3.424, 11.808], [4.166, 2.169, 8.124], [9.221, 2.865, 14.097], [9.373, 4.705, 7.767], [2.825, 3.523, 19.044], [2.501, 1.077, 12.382], [3.435, 0.082, 11.626], [4.89, 8.663, 6.385], [0.387, 7.942, 14.068], [7.643, 8.572, 11.715], [5.807, 5.678, 9.864], [7.624, 7.31, 10.717], [7.065, 9.884, 10.932], [3.679, 10.112, 8.224], [10.27, 10.38, 7.241], [7.432, 0.077, 9.48], [9.988, 9.17, 8.254], [6.169, 7.696, 6.841], [6.127, 0.39, 8.406], [6.227, 7.184, 9.893], [3.879, 5.42, 12.652], [9.416, 6.224, 5.484], [9.2, 7.764, 5.978], [9.777, 3.367, 10.163], [3.055, 5.313, 11.189], [4.399, 9.704, 12.691], [0.73, 7.82, 11.208], [1.759, 8.353, 10.083], [8.571, 9.499, 8.932], [10.389, 3.931, 8.78], [5.089, 7.96, 10.764], [8.092, 1.477, 9.997], [7.416, 3.791, 11.234], [2.529, 7.107, 9.383], [9.768, 1.665, 14.976], [9.216, 4.729, 6.137], [3.746, 9.859, 6.604], [6.428, 7.874, 8.464], [5.076, 3.48, 5.975], [2.205, 9.547, 6.063], [0.645, 10.102, 5.907], [0.906, 2.618, 6.238], [0.977, 9.071, 8.875], [0.717, 1.18, 5.435], [5.052, 3.283, 10.404], [3.995, 2.358, 6.504], [5.842, 6.102, 6.542], [2.51, 2.918, 6.112], [4.596, 0.791, 8.887], [4.383, 0.751, 10.465], [0.59, 2.769, 7.858], [10.373, 3.712, 5.561], [2.699, 9.369, 10.843], [10.183, 8.895, 5.212], [6.533, 8.332, 12.927], [5.93, 2.099, 12.642], [4.15, 7.015, 13.05], [9.742, 4.623, 22.966], [5.813, 0.831, 18.9], [7.999, 5.018, 19.211], [0.992, 5.976, 21.065], [0.993, 0.488, 23.259], [6.242, 8.396, 24.355], [2.738, 3.149, 24.358], [6.242, 9.87, 22.966], [2.558, 8.736, 19.098], [9.815, 1.979, 20.664], [6.241, 1.897, 22.773], [0.984, 0.702, 21.184], [4.786, 8.532, 20.214], [4.49, 1.853, 24.731], [0.992, 1.858, 24.731], [4.437, 0.683, 21.09], [6.139, 1.909, 20.513], [9.742, 3.151, 24.358], [2.743, 9.873, 22.972], [9.73, 7.381, 20.631], [6.239, 3.148, 24.357], [0.494, 3.496, 17.591], [0.992, 7.106, 24.731], [9.745, 8.4, 24.36], [10.294, 1.694, 16.991], [2.742, 1.9, 22.772], [10.021, 10.111, 16.592], [4.491, 0.486, 23.257], [4.489, 5.734, 23.251], [4.266, 10.133, 19.131], [6.245, 7.146, 22.769], [4.446, 6.053, 21.079], [7.988, 1.853, 24.729], [1.035, 9.952, 19.576], [6.285, 6.29, 19.098], [2.801, 2.19, 20.645], [7.993, 7.103, 24.724], [0.991, 5.739, 23.255], [6.358, 7.437, 20.738], [0.988, 4.3, 24.784], [9.317, 3.646, 19.769], [1.045, 3.229, 20.812], [8.281, 2.2, 17.212], [4.49, 4.294, 24.779], [0.95, 4.576, 19.298], [9.974, 8.724, 18.91], [9.748, 1.902, 22.774], [2.742, 8.398, 24.358], [10.351, 4.03, 14.162], [1.346, 5.873, 15.617], [8.015, 8.449, 20.685], [7.987, 1.17, 21.061], [7.99, 4.295, 24.78], [8.014, 5.896, 21.095], [9.744, 9.872, 22.971], [0.916, 8.51, 20.994], [6.511, 3.591, 19.328], [6.241, 4.62, 22.966], [2.68, 7.28, 20.571], [7.616, 8.574, 17.0], [4.493, 7.101, 24.724], [2.74, 7.15, 22.771], [9.752, 7.152, 22.772], [4.108, 9.702, 17.046], [7.99, 5.735, 23.253], [2.664, 5.955, 19.086], [2.738, 4.622, 22.969], [7.991, 0.484, 23.258], [4.494, 9.543, 24.783], [7.99, 9.544, 24.783], [0.994, 9.548, 24.788], [4.496, 4.722, 19.351], [1.44, 3.246, 12.104], [10.262, 1.002, 18.937], [7.751, 3.346, 14.677], [5.475, 7.159, 16.798], [4.327, 1.339, 15.299], [4.801, 4.797, 17.369], [6.587, 0.507, 14.227], [4.542, 3.233, 20.84], [6.976, 3.355, 16.563], [2.985, 4.6, 13.645], [3.052, 0.048, 15.657], [9.092, 8.745, 12.358], [7.787, 4.968, 17.075], [10.262, 6.018, 14.731], [2.807, 3.776, 16.115], [9.136, 2.328, 12.494], [9.792, 6.079, 19.012], [1.825, 1.216, 16.5], [9.459, 8.42, 17.072], [2.623, 0.791, 19.179]]}, "structure_after_r2SCAN": {"cell_angstrom": [10.5, 10.5, 30.0], "elements": "Si Si Si O O Si O Si O O O O O Si O Si O Si O O O Si O O Si O O O O O Si Si Si O Si Si O Si O O O O Si O Si O O O O O Si Si O O O Si Si O O O Si O O Si O O O O O O O O O O Hf O Hf Hf Hf O O Hf O O O O O O Hf Hf O Hf Hf O O Hf Hf O O Hf Hf Hf O O O Hf O Hf O Hf Hf O O O O O Hf O O Hf O O O O O O O O O O Hf O O O O O Hf O O Hf O O O Hf Ba O O Ba O O Ba O Te O Te O O Te Ba O O O Te O", "tags": "01111111100001010101110111110010001100111110011111000000000100001001011121112222112112211221212212122121211122121112112211112121121122212122222111111111111111111111", "positions_angstrom": [[6.223, 4.49, 6.581], [5.185, 4.33, 9.191], [8.49, 2.665, 10.929], [5.341, 4.758, 12.49], [1.137, 4.825, 9.372], [2.602, 5.512, 9.603], [3.7, 4.788, 8.641], [10.328, 7.575, 12.503], [9.967, 5.973, 12.593], [4.187, 0.811, 5.93], [7.568, 8.087, 6.032], [6.368, 3.982, 8.109], [7.666, 4.291, 5.833], [4.946, 8.201, 12.33], [9.73, 7.758, 7.513], [5.872, 3.379, 11.786], [4.166, 2.169, 8.124], [9.053, 2.704, 14.009], [9.373, 4.705, 7.767], [2.558, 3.262, 18.876], [2.461, 1.075, 12.316], [3.407, 0.059, 11.608], [4.89, 8.663, 6.385], [0.313, 7.756, 14.032], [7.635, 8.549, 11.701], [5.755, 5.678, 9.835], [7.589, 7.283, 10.706], [7.08, 9.874, 10.922], [3.679, 10.112, 8.224], [10.27, 10.38, 7.241], [7.421, 0.063, 9.468], [9.988, 9.17, 8.254], [6.169, 7.696, 6.841], [6.127, 0.39, 8.406], [6.2, 7.172, 9.883], [3.852, 5.391, 12.62], [9.416, 6.224, 5.484], [9.2, 7.764, 5.978], [9.746, 3.358, 10.136], [3.036, 5.306, 11.159], [4.355, 9.672, 12.677], [0.735, 7.725, 11.18], [1.745, 8.317, 10.074], [8.571, 9.499, 8.932], [10.389, 3.931, 8.78], [5.064, 7.962, 10.738], [8.066, 1.482, 9.905], [7.366, 3.76, 11.199], [2.524, 7.095, 9.337], [9.557, 1.455, 14.838], [9.216, 4.729, 6.137], [3.746, 9.859, 6.604], [6.428, 7.874, 8.464], [5.076, 3.48, 5.975], [2.205, 9.547, 6.063], [0.645, 10.102, 5.907], [0.906, 2.618, 6.238], [0.977, 9.071, 8.875], [0.717, 1.18, 5.435], [5.017, 3.265, 10.372], [3.995, 2.358, 6.504], [5.842, 6.102, 6.542], [2.51, 2.918, 6.112], [4.596, 0.791, 8.887], [4.377, 0.712, 10.458], [0.59, 2.769, 7.858], [10.373, 3.712, 5.561], [2.676, 9.335, 10.838], [10.183, 8.895, 5.212], [6.506, 8.321, 12.899], [5.85, 2.041, 12.589], [4.134, 6.986, 13.023], [9.458, 4.357, 22.788], [5.526, 0.577, 18.692], [7.741, 4.764, 19.062], [0.709, 5.707, 20.883], [0.709, 0.222, 23.081], [5.958, 8.131, 24.178], [2.454, 2.884, 24.18], [5.958, 9.604, 22.789], [2.286, 8.468, 18.932], [9.534, 1.708, 20.496], [5.957, 1.632, 22.595], [0.706, 0.437, 21.009], [4.53, 8.274, 20.032], [4.206, 1.588, 24.553], [0.707, 1.592, 24.553], [4.163, 0.413, 20.9], [5.867, 1.621, 20.319], [9.457, 2.886, 24.18], [2.459, 9.607, 22.795], [9.453, 7.129, 20.468], [5.954, 2.883, 24.18], [0.24, 3.237, 17.416], [0.707, 6.84, 24.554], [9.46, 8.135, 24.182], [10.071, 1.429, 16.852], [2.458, 1.635, 22.595], [9.889, 9.838, 16.445], [4.207, 0.221, 23.08], [4.205, 5.469, 23.074], [3.989, 9.865, 18.951], [5.96, 6.881, 22.591], [4.168, 5.788, 20.892], [7.703, 1.588, 24.552], [0.762, 9.685, 19.412], [6.026, 6.032, 18.924], [2.527, 1.922, 20.47], [7.708, 6.838, 24.547], [0.706, 5.474, 23.078], [6.084, 7.177, 20.571], [0.703, 4.035, 24.607], [9.05, 3.38, 19.603], [0.772, 2.954, 20.632], [8.036, 1.916, 17.054], [4.206, 4.029, 24.601], [0.673, 4.312, 19.148], [9.683, 8.474, 18.749], [9.463, 1.637, 22.597], [2.458, 8.133, 24.18], [10.179, 3.871, 14.08], [1.152, 5.641, 15.515], [7.738, 8.187, 20.528], [7.704, 0.903, 20.88], [7.706, 4.03, 24.603], [7.734, 5.635, 20.924], [9.46, 9.607, 22.794], [0.643, 8.244, 20.828], [6.266, 3.309, 19.128], [5.956, 4.354, 22.788], [2.401, 7.009, 20.392], [7.456, 8.332, 16.718], [4.209, 6.836, 24.547], [2.456, 6.884, 22.593], [9.468, 6.886, 22.594], [3.85, 9.426, 16.857], [7.706, 5.469, 23.076], [2.387, 5.69, 18.908], [2.454, 4.357, 22.792], [7.707, 0.219, 23.08], [4.209, 9.278, 24.605], [7.706, 9.279, 24.606], [0.71, 9.283, 24.61], [4.23, 4.458, 19.192], [1.353, 3.251, 12.11], [9.991, 0.735, 18.775], [7.583, 3.183, 14.573], [5.316, 6.863, 16.601], [4.098, 1.097, 15.199], [4.568, 4.526, 17.209], [6.426, 0.429, 14.261], [4.286, 2.964, 20.647], [6.757, 3.113, 16.457], [2.962, 4.576, 13.616], [2.816, -0.195, 15.492], [9.098, 8.664, 12.306], [7.562, 4.722, 16.925], [10.095, 5.847, 14.63], [2.583, 3.508, 16.025], [9.045, 2.212, 12.397], [9.515, 5.828, 18.838], [1.61, 0.965, 16.349], [9.282, 8.165, 16.903], [2.349, 0.523, 19.003]]}, "run_times": ["melt and quench of 2 cells with the learned potential PET-MAD, 64 runs (164 atoms): 2,436 to 5,922 s each on 4 vCPUs (AMD EPYC, Intel Xeon).", "r²SCAN relaxation, 127 runs (164 atoms): 134 to 1,048 s each on 16 vCPUs (AMD EPYC, Intel Xeon).", "HSE06 single point, 4 runs (164 atoms): 400 to 877 s each on 16 vCPUs (AMD EPYC, Intel Xeon)."]}